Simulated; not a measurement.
{"formula": "YAu3", "space_group": "Pmmn", "property": "relaxed structure and ground state", "method": {"name": "HSEsol", "program": "dft", "in_general": "The crystal is relaxed with density functional theory in a plane-wave PAW code, using HSEsol, a hybrid of PBEsol with a quarter of exact exchange at short range, with spin. DFT starts from a learned potential's guess (PET-MAD or PET-OMat) where that lies near the starting structure, and from the starting structure too where the guess goes far. A few collinear magnetic orders are tried wherever a moment survives, and the relaxation keeps the starting symmetry unless such an order lowers it. All this is at 0 K, for perfectly ordered crystals, without zero-point energy, spin–orbit coupling, a Hubbard U or long-range dispersion forces. Here r²SCAN relaxes each crystal first and searches its magnetic orders. HSEsol then relaxes it again on a coarser k-mesh, and its energy is corrected to the usual mesh by the change that r²SCAN shows between the two. In HSE06, where we tested it, that leaves an error of about 2 meV per atom in an insulator, and up to 20 in a metal. Where both functionals give a crystal no moments and a gap of over 0.15 eV, and r²SCAN shows that the coarser mesh displaces its structure, that is corrected in the same way.", "caveats": ["HSEsol keeps HSE06's screening length, which HSE06's authors chose partly by its agreement with 13 solids' measured band gaps."]}, "notes": ["HSEsol began from r²SCAN's result, and ran on a coarser k-mesh. Its energy is corrected to the usual mesh by the change that r²SCAN shows between the two, which in a metal leaves it uncertain by 5 to 20 meV per atom."], "values": {"volume_Å3_per_atom": 19.13, "density_g_per_cm3": 14.76, "formation_energy_eV_per_atom": -0.734, "band_gap_eV": 0.0, "magnetic_order": "none"}, "structure": {"origin_choice": 2, "cell": {"a": 4.992, "b": 6.019, "c": 5.092}, "sites": [["Y", "2a", 0.25, 0.25, 0.1535], ["Au", "2b", 0.25, 0.75, 0.1668], ["Au", "4e", 0.25, 0.5076, 0.6583]], "relaxed_in": "HSEsol", "starting_structure": "a calculated one from the Materials Project", "before_relaxation": {"space_group": "Pmmn", "origin_choice": 2, "cell": {"a": 5, "b": 6.228, "c": 5.103}, "sites": [["Y", "2a", 0.25, 0.25, 0.1555], ["Au", "2b", 0.25, 0.75, 0.1691], ["Au", "4e", 0.25, 0.5077, 0.6614]]}}, "notes_on_the_results": {"notes": ["Relaxed YAu₃: space group Pmmn, 8 atoms in the primitive cell, 19.13 Å³ per atom, 14.76 g/cm³", "Neighbours: Y has 12 Au at 2.96 to 3.05 Å [anticuboctahedron]. Au1 has 8 Au (2 at 2.90, 2 at 2.97 and 4 at 3.07 Å) and 4 Y (2 at 2.98 and 2 at 3.01 Å) [anticuboctahedron]. Au2 has 8 Au at 2.90 to 3.10 Å and 4 Y (1 at 2.96, 1 at 3.00 and 2 at 3.05 Å) [anticuboctahedron].", "Formation energy: −0.734 eV per atom, from hcp Y (space group P6_3/mmc, ferromagnetic in the lowest state that our search found in HSEsol, unlike the real metal) and fcc Au (space group Fm-3m).", "Magnetism: no moments. No lower state with moments came from a search in r²SCAN.", "r²SCAN had relaxed the crystal to 19.83 Å³ per atom.", "Band gap (HSEsol): none, so it is a metal."]}, "run_times": {"this_calculation": ["r²SCAN single point, 7 runs (8 atoms): from 7 s (90 k-points) to 20 s (588 k-points) on 4 vCPUs (AMD EPYC), summing to 84 s.", "r²SCAN relaxation, 2 runs (8 atoms, 5 steps): 11 s (240 k-points) and 13 s (560 k-points) on 16 vCPUs (AMD EPYC).", "HSEsol relaxation (8 atoms, 90 k-points, 7 steps): 4.4 min on 16 vCPUs (AMD EPYC).", "Together these used 82 vCPU-minutes."]}}